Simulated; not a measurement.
{"formula": "Y2Co14Ga3", "space_group": "R3m", "property": "plasma frequency and Fermi velocity", "method": {"name": "r²SCAN", "program": "The DFT code and BoltzTraP2 26.3.1", "known_error": "In our tests on 28 metals, its plasma frequencies missed the measured ones by 13% in the median and were mostly too high, most of all in the magnets Fe and FeSn, at 1.7 and 2.6 times the measured."}, "notes": ["BoltzTraP2 interpolated the bands from 5253 irreducible k-points. The sums over the Fermi surface are at 300 K, without spin–orbit coupling. The plasma frequency is Drude's, unscreened. All electrons are taken to have one mean free path λ, which isn't calculated. Correlations that make electrons heavier are left out.", "These are the figures of the magnetic order that is given, and can change much with that order.", "The remaining notes are on the crystal's structure and ground state.", "r²SCAN puts the magnetic metals Cr, Fe and Co too low in energy beside many of their compounds, so one that has been made can seem unstable, most of all where that element is among its competing phases.", "r²SCAN can give a metal moments that are too large, or that the real one lacks, and can choose the wrong order."], "structure": {"cell": {"a": 8.403, "c": 12.24}, "sites": [["Y", "3a", 0, 0, 0], ["Y", "3a", 0, 0, 0.3238], ["Co", "3a", 0, 0, 0.5632], ["Co", "3a", 0, 0, 0.7523], ["Co", "9b", 0.1647, 0.8353, 0.4921], ["Co", "9b", 0.173, 0.827, 0.1491], ["Co", "18c", 0.048, 0.3787, 0.3263], ["Ga", "9b", 0.1692, 0.8308, 0.84]], "relaxed_in": "r²SCAN", "starting_structure": "a guess, made by putting other elements into another crystal's structure, and relaxing or resizing it with learned potentials"}, "values": {"plasma_frequency_eV": 3.17, "rms_fermi_velocity_1e5_m_per_s": 2.7, "resistivity_times_mean_free_path_1e-16_ohm_m2": 19.4, "lowest_plasma_frequency_eV": 2.95, "highest_plasma_frequency_eV": 3.28, "resistivity_times_mean_free_path_along_best_axis_1e-16_ohm_m2": 18.7, "resistivity_times_mean_free_path_along_worst_axis_1e-16_ohm_m2": 21.2, "spin_polarisation_of_current_percent": 91}, "ground_state": {"method": "r²SCAN", "program": "dft", "energy_above_hull_meV_per_atom": 40, "magnetic_order": "ferromagnetic"}, "notes_on_the_results": {"notes": ["The plasma frequency is 3.28 eV in the ab plane and 2.95 along c, with a root mean square of 3.17.", "The resistivity times λ is 18.7 × 10⁻¹⁶ Ω m² in the ab plane and 21.2 along c, with a harmonic mean of 19.4.", "The mean plasma frequency is 3.11 eV for the majority spin and 0.66 eV for the minority spin, which add in squares. In these sums the two spins have 0.23 and 0.47 states per eV and atom, with root-mean-square velocities of 4.58 and 0.69 × 10⁵ m/s. With one relaxation time, the current's spin polarisation is 91%, in favour of the majority spin."]}, "run_times": {"this_property": ["r²SCAN single point with band energies, 46 runs (19 atoms, 400 k-points, spin-polarised): from 49 s (bands at 50 k-points) to 4.8 min (bands at 263 k-points) on 16 vCPUs, summing to 97 min.", "BoltzTraP2, band interpolation and Boltzmann transport, 5 runs (19 atoms): from 7 s (23 bands, 100 irreducible k-points) to 38 s (23 bands, 2,128 irreducible k-points) on 4 vCPUs (Intel Xeon), summing to 78 s.", "BoltzTraP2, band interpolation and Boltzmann transport (19 atoms, 23 bands, 5,253 irreducible k-points): 1.9 min on 32 vCPUs (Intel Xeon).", "Together these used 27 vCPU-hours."]}}